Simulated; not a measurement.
{"formula": "Gd2C2Cl", "space_group": "C2/c", "property": "band gap", "method": {"name": "HSE06, without phonons or spin–orbit coupling", "program": "dft", "known_error": "In our tests HSE06 left no gap in two magnets that are measured to have one of about 1 eV or more."}, "notes": ["The calculation keeps the crystal's symmetry, so it could miss a gap that needs orbitals or charges to order, or atoms to pair.", "The remaining notes are on the crystal's structure and ground state.", "r²SCAN can choose the wrong magnetic order in a metal."], "structure": {"cell": {"a": 14.441, "b": 3.999, "c": 6.552, "beta": 103.12}, "sites": [["Gd", "8f", 0.1518, 0.1909, 0.1542], ["C", "8f", 0.2197, 0.365, 0.5268], ["Cl", "4e", 0, 0.7471, 0.25]], "relaxed_in": "r²SCAN", "starting_structure": "a calculated one, made by putting other elements into a structure from the Materials Project or the Crystallography Open Database and relaxing it with the learned potential PET-OMat"}, "values": {"band_gap_eV": 0.0}, "ground_state": {"method": "r²SCAN", "program": "dft", "energy_above_hull_meV_per_atom": 0, "band_gap_eV": 0.0, "magnetic_order": "antiferromagnetic"}, "run_times": {"this_property": ["HSE06 single point with band energies, 2 runs (10 atoms, 80 k-points, bands at 11 k-points, spin-polarised): 80 s to 1.8 min each on 16 vCPUs (Intel Xeon).", "PBEsol+U single point, 2 runs (10 atoms, 15 k-points, spin-polarised): 7 to 9 s each on 4 vCPUs (Intel Xeon).", "PBEsol+U search for the lowest filling of the orbitals (10 atoms, 15 k-points, spin-polarised, light settings): 25 s on 4 vCPUs (Intel Xeon).", "Together these used 52 vCPU-minutes."]}}